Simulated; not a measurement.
{"film": "silicon-rich hydrogenated amorphous silicon nitride (SiN:H) with 13% H", "gas": "H₂O", "bond": "Si–Si", "reaction": "Si–Si + H₂O → Si–OH + H–Si", "method": "Plane-wave PAW DFT in VASP 6.6.1, at Γ, in fixed periodic cells with one molecule and no spin. The learned potential PET-MAD, with D3(BJ), proposed paths from each bond's roomiest sides, chose the bonds that DFT repeats, and chose the optimiser's steps. r²SCAN+rVV10 converged every minimum and saddle on its own forces at 400 eV, and relaxed down both sides of each saddle. Vibrations, and the energies that an outcome or a doubt quotes, are also at those settings. The other energies are single points at those structures, at 600 eV and with harder PAW datasets for most non-metals, in r²SCAN+rVV10, r²SCAN, rev-vdW-DF2 and PBE0-D3(BJ), of which the last three may prefer other structures. The top and the products were also tried as a triplet and with opposed spins, in r²SCAN+rVV10.", "cells": "The film is modelled by 5 periodic cells, with no surface, which were chosen from 12 for a low energy and a wide gap. Each was built from chosen groups, with no dangling bond, by Wooten, Winer and Weaire's bond switching on our own rough springs, at a chosen 2.6 g/cm³, so its chemistry is assumed, and a deposited film has more defects. The learned potential PET-MAD-S 1.6 then relaxed each, with or without a brief anneal, and kept whichever of 50 or more local disturbances lowered it, and r²SCAN+rVV10 relaxed it to zero stress. This record uses 3 of them, with their atoms relaxed again in VASP.", "atoms_in_a_cell": {"Si": 52, "N": 56, "H": 16}, "check_against_measurements": "These reactions missed our check against the literature, which is thin, and covers only H₂O and H₂ at Si–O, Ge–O, Si–Si and Si–N. With zero-point energies, r²SCAN+rVV10's lowest energies of reaction were 0.5 to 1.6 eV under four measured enthalpies, in silica, a sodium silicate and amorphous silicon, with one sign right. That mean error of 1.1 eV, or 530% of their size, misses both our first mark of 35% and the looser 0.3 eV that replaced it. Looking afterwards, we found each measured value between our lowest and typical ones, so these quickly made cells' most strained bonds are probably weaker than those that such measurements see. Only two of three measured orders were right, as H₂ came out harder to free from silicon than from its nitride. Two barriers met their mark of 25% on average, which says little: H₂'s release from silicon was 36% too high, and SiO₂'s typical barrier for H₂O matched a value that a model only extrapolates from the growth of cracks.", "known_errors": "In 14 such reactions of small molecules, all four functionals put the top too low against CCSD(T), by 0.16 to 0.23 eV on average (12 to 18%). So their agreement doesn't bound the error, and a rate may be 10³ to 10⁴ times too high at 25 °C, though tunnelling would raise the true one. Their energies of reaction were 0.03 to 0.05 eV off (4 to 8%). At 26 bonds in films, none of them a sulphide or selenide, our second DFT code agreed in r²SCAN+rVV10 to about 0.01 eV (1 to 2%). So did a 2×2×2 mesh, but for In₂O₃ and silicon's Si–Si, where it was 0.05 to 0.08 eV higher (3 to 13%). The search can miss the molecule's lowest pose near a bond, which leaves a barrier too low. The rest is by the learned potential. In a cell twice as wide, tops moved by 0.05 eV on average (3%) and products by 0.08 eV (13%), mostly down. The choice of random bonds leaves a typical value unsure by about 0.2 eV (11% of a top, and 27% of an energy of reaction), and a lowest value depends on these cells' few most strained bonds. In eight cases of silicon's compounds with no metal, a search with twice the effort moved no lowest or median top or energy of reaction by over 0.07 eV (7% of their mean size).", "definitions": "The molecule H–Y splits across one of the film's bonds M–X, to give M–Y and X–H. Here M is Si, X is Si, and Y is the molecule's O. Energies over the free gas include the strain of making room in a cell of fixed volume, which a surface would spare, and which can outweigh the bonds' own energies in a dense film or for a large molecule. The molecule reacts alone, inside the film. A second molecule, a surface, a charge or a radical can lower the barrier greatly. Other reactions, as where H goes to an atom that isn't bonded to M, weren't searched, and may be easier or end lower. These products too may lie lower once they have moved further apart. The top is the path's highest saddle, and the barrier counts from the lowest minimum found before it, which is usually the intact molecule near the bond or bound to M. Its way through the film to that minimum isn't included, and may be the slower step. The potential also proposed other forms of the molecule and of the products near the path's two ends, and the ways between those and the path weren't followed. The energy of reaction is that of the products' lowest form found. Where the film relaxed lower once the gas was taken away, energies count from that. Rates are for one bond, by harmonic transition-state theory, with no tunnelling or back reaction. Only the molecule, M, X and X's own H vibrate, none more softly than 60 cm⁻¹. A prefactor goes with the barrier as given, and so holds the zero-point term. The rate at 1 bar is the rate once there times the chance that a molecule is there, in equilibrium with an ideal gas, and free energies have each gas at 1 bar. The film needn't last at these temperatures.", "search": "The cells have 96 such bonds, counting each from both ends. The potential searched 24 at random, and 24 more whose tops or products were their cell's lowest in a quicker look at the rest. At the random ones it found products that didn't last at 13, a saddle at 6, other bonds reacting too or instead at 3 and no path at 2. Those counts aren't DFT's. At each bond with a barrier the potential then tried eight more poses of the intact molecule, and any in which the film had moved far or settled was passed over. DFT relaxed the lowest if it looked likely to add at least 0.08 eV and a tenth to the barrier, beyond any lasting change of the film at the path's start. ", "summary_eV": {"the lowest top over the free gas": {"r²SCAN+rVV10": 0.13, "r²SCAN": 0.33, "rev-vdW-DF2": 0.29, "PBE0-D3(BJ)": 0.13}, "the barrier at the bond with the lowest top": {"r²SCAN+rVV10": 0.85, "r²SCAN": 0.85, "rev-vdW-DF2": 0.96, "PBE0-D3(BJ)": 0.82}, "the lowest energy of reaction": {"r²SCAN+rVV10": -3.05, "r²SCAN": -2.84, "rev-vdW-DF2": -2.77, "PBE0-D3(BJ)": -2.86}, "a typical top over the free gas": {"r²SCAN+rVV10": 1.57, "r²SCAN": 1.81, "rev-vdW-DF2": 1.62, "PBE0-D3(BJ)": 1.65, "note": "It's over 3 bonds. The potential found a path of this reaction's own at only 6 of 24 random bonds. M and X stay bonded at 1 of them."}, "a typical barrier": {"r²SCAN+rVV10": 1.53, "r²SCAN": 1.54, "rev-vdW-DF2": 1.52, "PBE0-D3(BJ)": 1.62, "note": "It's over 3 bonds. The potential found a path of this reaction's own at only 6 of 24 random bonds. M and X stay bonded at 1 of them."}, "a typical energy of reaction": {"r²SCAN+rVV10": -0.04, "r²SCAN": 0.18, "rev-vdW-DF2": 0.19, "PBE0-D3(BJ)": -0.05, "note": "It's over 3 bonds. The potential found a path of this reaction's own at only 6 of 24 random bonds. M and X stay bonded at 1 of them."}}, "methods_agree_on": {"the sign of the lowest energy of reaction": true, "the sign of a typical energy of reaction": false, "the order of the bonds' tops": true, "the order of their energies of reaction": false}, "bonds": [{"cell": 1, "atoms_M_and_X": [7, 45], "chosen_for": "a low top", "outcome": "The path has 2 saddles. The products' lowest form is 0.07 eV under the path's own end.", "over_the_free_gas_and_the_bare_film_eV": {"before the top": {"r²SCAN+rVV10": -0.62, "r²SCAN": -0.39, "rev-vdW-DF2": -0.54, "PBE0-D3(BJ)": -0.56}, "top": {"r²SCAN+rVV10": 0.8, "r²SCAN": 1.04, "rev-vdW-DF2": 0.83, "PBE0-D3(BJ)": 0.97}, "products": {"r²SCAN+rVV10": -1.32, "r²SCAN": -1.11, "rev-vdW-DF2": -1.09, "PBE0-D3(BJ)": -1.18}}, "barrier_eV": {"r²SCAN+rVV10": 1.42, "r²SCAN": 1.42, "rev-vdW-DF2": 1.36, "PBE0-D3(BJ)": 1.53}, "r²SCAN+rVV10": {"zero-point_energies_to_add_eV": {"before the top": 0.1, "top": -0.04, "products": 0.07}, "top's_imaginary_wavenumber_with_the_rest_of_the_film_held_per_cm": 1322, "each_step's_start,_saddle_and_end_over_the_path's_start,_at_the_search's_settings,_eV": [[0.0, 1.01, 0.45], [0.45, 1.41, -0.64]], "bare_film": {"M's_neighbours_Å": "N 1.75, N 1.77, N 1.78, Si 2.26", "X's_neighbours_Å": "N 1.71, N 1.72, N 1.75, Si 2.26", "angles_at_X_from_M_degrees": [96, 109, 122], "distances_Å": {"M–X": 2.26}, "Bader_charges": {"M": 2.72, "X": 1.92}, "gap_at_Γ_eV": {"r²SCAN+rVV10": 2.51, "PBE0-D3(BJ)": 3.99}}, "before the top": {"distances_Å": {"M–X": 2.34, "M–Y": 2.1, "Y–H": 1.0, "X–H": 4.75}, "Bader_charges": {"M": 2.76, "X": 1.92, "Y": -1.29, "H": 0.63}, "Y's_neighbours_Å": "H 0.97, H 1.00", "gap_at_Γ_eV": {"r²SCAN+rVV10": 2.49, "PBE0-D3(BJ)": 3.97}}, "top": {"distances_Å": {"M–X": 2.79, "M–Y": 1.66, "Y–H": 3.19, "X–H": 1.94}, "Bader_charges": {"M": 2.98, "X": 2.09, "Y": -1.42, "H": 0.17}, "gap_at_Γ_eV": {"r²SCAN+rVV10": 2.45, "PBE0-D3(BJ)": 3.88}}, "products": {"distances_Å": {"M–X": 3.26, "M–Y": 1.64, "Y–H": 3.5, "X–H": 1.41}, "Bader_charges": {"M": 3.1, "X": 3.03, "Y": -1.44, "H": -0.72}, "Y's_neighbours_Å": "H 0.97, Si 1.64", "gap_at_Γ_eV": {"r²SCAN+rVV10": 2.49, "PBE0-D3(BJ)": 3.98}}, "atoms_about_M_at_the_top_Å": "Si(M) 0.00 0.00 0.00; O(Y) 0.60 1.06 1.14; N 1.36 -0.98 -0.61; N -0.32 1.15 -1.34; N -0.99 -0.95 1.27; H(H) -2.03 0.15 -0.44; H 1.28 1.67 0.82; H -0.06 2.11 -1.14; Si(X) -1.79 -1.33 -1.67; Si -0.02 -2.08 2.09; N 1.61 -1.47 2.12; Si -0.22 0.67 -2.98; Si -2.69 -1.15 0.93; N -3.05 0.55 0.23; H -0.10 3.23 0.34; N -1.03 -0.86 -3.13; N -1.83 -3.06 -1.42; N -3.47 -0.91 -2.01; Si -3.99 0.54 -1.37; Si -3.14 -3.07 -0.26; Si -2.36 -4.03 -2.71", "rates": {"25 °C": {"log10_prefactor_per_s": 14.9, "log10_rate_once_there_per_s": -9.1, "log10_rate_at_1_bar_per_s": -9.1, "its_range_over_the_methods": [-11.7, -8.5], "free_energy_of_reaction_eV": -0.8}, "400 °C": {"log10_prefactor_per_s": 13.8, "log10_rate_once_there_per_s": 3.1, "log10_rate_at_1_bar_per_s": -0.7, "its_range_over_the_methods": [-2.5, -0.7], "free_energy_of_reaction_eV": -0.19}, "900 °C": {"log10_prefactor_per_s": 13.5, "log10_rate_once_there_per_s": 7.4, "log10_rate_at_1_bar_per_s": 1.9, "its_range_over_the_methods": [0.9, 1.9], "free_energy_of_reaction_eV": 0.58}}}}, {"cell": 1, "atoms_M_and_X": [10, 13], "chosen_for": "low products", "outcome": "The path has one saddle. The barrier counts from another minimum of the molecule's, which lies 1.26 eV under the path's start. The products' lowest form is 1.17 eV under the path's own end.", "over_the_free_gas_and_the_bare_film_eV": {"before the top": {"r²SCAN+rVV10": -0.58, "r²SCAN": -0.35, "rev-vdW-DF2": -0.51, "PBE0-D3(BJ)": -0.51}, "top": {"r²SCAN+rVV10": 2.26, "r²SCAN": 2.52, "rev-vdW-DF2": 2.22, "PBE0-D3(BJ)": 2.36}, "products": {"r²SCAN+rVV10": -3.05, "r²SCAN": -2.84, "rev-vdW-DF2": -2.77, "PBE0-D3(BJ)": -2.86}}, "barrier_eV": {"r²SCAN+rVV10": 2.84, "r²SCAN": 2.86, "rev-vdW-DF2": 2.73, "PBE0-D3(BJ)": 2.88}, "r²SCAN+rVV10": {"zero-point_energies_to_add_eV": {"before the top": 0.05, "top": -0.03, "products": 0.06}, "top's_imaginary_wavenumber_with_the_rest_of_the_film_held_per_cm": 1453, "bare_film": {"M's_neighbours_Å": "N 1.76, N 1.76, N 1.78, Si 2.37", "X's_neighbours_Å": "N 1.77, N 1.80, N 1.81, Si 2.37", "angles_at_X_from_M_degrees": [98, 98, 117], "distances_Å": {"M–X": 2.37}, "Bader_charges": {"M": 2.43, "X": 2.12}, "gap_at_Γ_eV": {"r²SCAN+rVV10": 2.51, "PBE0-D3(BJ)": 3.99}}, "before the top": {"distances_Å": {"M–X": 2.37, "M–Y": 4.75, "Y–H": 0.97, "X–H": 6.01}, "Bader_charges": {"M": 2.43, "X": 2.13, "Y": -1.24, "H": 0.61}, "Y's_neighbours_Å": "H 0.97, H 0.97", "gap_at_Γ_eV": {"r²SCAN+rVV10": 2.49, "PBE0-D3(BJ)": 3.97}}, "top": {"distances_Å": {"M–X": 2.73, "M–Y": 1.82, "Y–H": 1.3, "X–H": 2.38}, "Bader_charges": {"M": 2.81, "X": 2.24, "Y": -1.32, "H": 0.1}, "gap_at_Γ_eV": {"r²SCAN+rVV10": 2.19, "PBE0-D3(BJ)": 3.63}}, "products": {"distances_Å": {"M–X": 4.25, "M–Y": 1.64, "Y–H": 5.67, "X–H": 1.47}, "Bader_charges": {"M": 3.11, "X": 2.96, "Y": -1.46, "H": -0.66}, "Y's_neighbours_Å": "H 0.97, Si 1.64", "gap_at_Γ_eV": {"r²SCAN+rVV10": 2.52, "PBE0-D3(BJ)": 4.01}}, "atoms_about_M_at_the_top_Å": "Si(M) 0.00 0.00 0.00; N -0.30 -0.81 1.57; N -0.07 1.73 0.45; N 0.06 -1.46 -1.04; H(H) 0.08 0.63 -1.68; O(Y) 1.26 0.65 -1.14; H 1.79 0.08 -1.78; Si(X) -2.28 0.36 -1.47; Si 0.20 2.78 -1.00; Si -0.56 -1.21 -2.70; N -3.32 0.22 0.01; N -2.28 -1.13 -2.37; N 0.24 2.46 -2.79; Si -3.38 -1.59 0.42; N -2.40 1.63 -2.70; H 3.50 1.47 -1.16; N 1.78 3.49 -0.70; N -0.24 0.00 -4.05; N 3.02 -0.74 -2.71; Si -0.95 1.58 -3.74; H 3.73 -0.04 -2.46; Si 3.20 2.88 -1.42; Si -2.54 3.26 -2.16", "rates": {"25 °C": {"log10_prefactor_per_s": 12.7, "log10_rate_once_there_per_s": -35.4, "log10_rate_at_1_bar_per_s": -35.4, "its_range_over_the_methods": [-37.0, -33.5], "free_energy_of_reaction_eV": -2.53}, "400 °C": {"log10_prefactor_per_s": 11.4, "log10_rate_once_there_per_s": -9.9, "log10_rate_at_1_bar_per_s": -12.1, "its_range_over_the_methods": [-13.9, -11.7], "free_energy_of_reaction_eV": -1.89}, "900 °C": {"log10_prefactor_per_s": 10.9, "log10_rate_once_there_per_s": -1.3, "log10_rate_at_1_bar_per_s": -4.9, "its_range_over_the_methods": [-5.9, -4.7], "free_energy_of_reaction_eV": -1.08}}}}, {"cell": 2, "atoms_M_and_X": [12, 5], "chosen_for": "being typical", "outcome": "The path has 2 saddles. The barrier counts from another minimum of the molecule's, which lies 0.58 eV under the path's start.", "over_the_free_gas_and_the_bare_film_eV": {"before the top": {"r²SCAN+rVV10": 0.19, "r²SCAN": 0.45, "rev-vdW-DF2": 0.27, "PBE0-D3(BJ)": 0.14}, "top": {"r²SCAN+rVV10": 1.61, "r²SCAN": 1.87, "rev-vdW-DF2": 1.64, "PBE0-D3(BJ)": 1.71}, "products": {"r²SCAN+rVV10": 0.18, "r²SCAN": 0.42, "rev-vdW-DF2": 0.33, "PBE0-D3(BJ)": 0.22}}, "barrier_eV": {"r²SCAN+rVV10": 1.42, "r²SCAN": 1.42, "rev-vdW-DF2": 1.37, "PBE0-D3(BJ)": 1.58}, "r²SCAN+rVV10": {"zero-point_energies_to_add_eV": {"before the top": 0.13, "top": -0.04, "products": 0.1}, "top's_imaginary_wavenumber_with_the_rest_of_the_film_held_per_cm": 1313, "each_step's_start,_saddle_and_end_over_the_path's_start,_at_the_search's_settings,_eV": [[0.0, 0.83, -0.61], [-0.61, -0.19, -0.58]], "bare_film": {"M's_neighbours_Å": "N 1.75, N 1.79, N 1.90, Si 2.58", "X's_neighbours_Å": "N 1.78, N 1.79, N 1.82, Si 2.58", "angles_at_X_from_M_degrees": [100, 117, 123], "distances_Å": {"M–X": 2.58}, "Bader_charges": {"M": 2.33, "X": 2.22}, "gap_at_Γ_eV": {"r²SCAN+rVV10": 2.65, "PBE0-D3(BJ)": 4.09}}, "before the top": {"distances_Å": {"M–X": 2.54, "M–Y": 2.82, "Y–H": 0.99, "X–H": 3.43}, "Bader_charges": {"M": 2.24, "X": 2.31, "Y": -1.36, "H": 0.64}, "Y's_neighbours_Å": "H 0.99, H 1.00", "gap_at_Γ_eV": {"r²SCAN+rVV10": 2.62, "PBE0-D3(BJ)": 4.06}}, "top": {"distances_Å": {"M–X": 2.97, "M–Y": 2.88, "Y–H": 1.42, "X–H": 2.03}, "Bader_charges": {"M": 2.71, "X": 2.47, "Y": -1.35, "H": -0.07}, "other_bonds_changed": {"made": {"Si–O(Y)": 1}}, "gap_at_Γ_eV": {"r²SCAN+rVV10": 2.45, "PBE0-D3(BJ)": 3.9}}, "products": {"distances_Å": {"M–X": 3.71, "M–Y": 1.72, "Y–H": 1.88, "X–H": 1.42}, "Bader_charges": {"M": 3.06, "X": 2.97, "Y": -1.42, "H": -0.66}, "Y's_neighbours_Å": "H 0.97, Si 1.72", "other_bonds_changed": {"made": {"Si(M)–N": 1}}, "gap_at_Γ_eV": {"r²SCAN+rVV10": 2.57, "PBE0-D3(BJ)": 4.0}}, "atoms_about_M_at_the_top_Å": "Si(M) 0.00 0.00 0.00; N -0.16 -1.47 -0.85; N -1.35 0.92 -0.62; N 1.76 0.29 0.33; H(H) -0.22 0.45 1.86; O(Y) 0.55 1.52 2.39; Si 1.03 -2.70 -0.58; N 1.31 2.39 -1.12; Si(X) -1.43 -1.11 2.35; H 1.68 -0.91 -2.31; Si 2.39 1.89 0.09; H -2.91 -0.38 1.04; H -2.63 1.58 1.34; N -0.58 3.22 0.98; N -2.06 -2.52 1.50; H 0.45 1.41 3.36; N -0.39 -1.83 3.58; Si 0.94 3.37 2.17; N -2.69 -0.20 3.23; N 2.38 3.29 1.15; N -1.94 2.69 3.46; Si -2.09 1.13 4.19; N -0.52 0.72 4.86; N 1.50 3.15 3.92; Si -3.45 -3.15 2.39; Si -1.07 -3.42 4.03; N -2.83 -3.17 3.99", "rates": {"25 °C": {"log10_prefactor_per_s": 15.5, "log10_rate_once_there_per_s": -8.4, "log10_rate_at_1_bar_per_s": -21.5, "its_range_over_the_methods": [-25.9, -21.5], "free_energy_of_reaction_eV": 0.74}, "400 °C": {"log10_prefactor_per_s": 14.3, "log10_rate_once_there_per_s": 3.7, "log10_rate_at_1_bar_per_s": -7.0, "its_range_over_the_methods": [-9.0, -7.0], "free_energy_of_reaction_eV": 1.4}, "900 °C": {"log10_prefactor_per_s": 13.9, "log10_rate_once_there_per_s": 7.9, "log10_rate_at_1_bar_per_s": -1.9, "its_range_over_the_methods": [-3.0, -1.9], "free_energy_of_reaction_eV": 2.24}}}}, {"cell": 3, "atoms_M_and_X": [9, 26], "chosen_for": "being typical", "outcome": "The path has one saddle. The products' lowest form is 0.56 eV under the path's own end. M and X are still bonded at the path's end, so any barrier to their parting isn't included.", "over_the_free_gas_and_the_bare_film_eV": {"before the top": {"r²SCAN+rVV10": 0.65, "r²SCAN": 0.9, "rev-vdW-DF2": 0.71, "PBE0-D3(BJ)": 0.62}, "top": {"r²SCAN+rVV10": 1.64, "r²SCAN": 1.87, "rev-vdW-DF2": 1.66, "PBE0-D3(BJ)": 1.7}, "products": {"r²SCAN+rVV10": 0.17, "r²SCAN": 0.38, "rev-vdW-DF2": 0.39, "PBE0-D3(BJ)": 0.13}}, "barrier_eV": {"r²SCAN+rVV10": 0.98, "r²SCAN": 0.97, "rev-vdW-DF2": 0.95, "PBE0-D3(BJ)": 1.08}, "r²SCAN+rVV10": {"zero-point_energies_to_add_eV": {"before the top": 0.12, "top": -0.05, "products": 0.08}, "top's_imaginary_wavenumber_with_the_rest_of_the_film_held_per_cm": 1041, "bare_film": {"M's_neighbours_Å": "N 1.73, N 1.74, N 1.79, Si 2.34", "X's_neighbours_Å": "N 1.77, N 1.79, Si 2.34, Si 2.34", "angles_at_X_from_M_degrees": [98, 118, 121], "distances_Å": {"M–X": 2.34}, "Bader_charges": {"M": 2.14, "X": 1.75}, "gap_at_Γ_eV": {"r²SCAN+rVV10": 2.65, "PBE0-D3(BJ)": 4.08}}, "before the top": {"distances_Å": {"M–X": 2.35, "M–Y": 2.83, "Y–H": 0.97, "X–H": 2.97}, "Bader_charges": {"M": 2.13, "X": 1.78, "Y": -1.27, "H": 0.61}, "Y's_neighbours_Å": "H 0.97, H 0.98", "gap_at_Γ_eV": {"r²SCAN+rVV10": 2.59, "PBE0-D3(BJ)": 4.01}}, "top": {"distances_Å": {"M–X": 2.35, "M–Y": 1.9, "Y–H": 1.26, "X–H": 1.89}, "Bader_charges": {"M": 2.82, "X": 1.56, "Y": -1.34, "H": 0.04}, "gap_at_Γ_eV": {"r²SCAN+rVV10": 2.54, "PBE0-D3(BJ)": 3.96}}, "products": {"distances_Å": {"M–X": 2.94, "M–Y": 1.68, "Y–H": 2.24, "X–H": 1.46}, "Bader_charges": {"M": 3.13, "X": 2.26, "Y": -1.5, "H": -0.7}, "Y's_neighbours_Å": "H 0.97, Si 1.68", "gap_at_Γ_eV": {"r²SCAN+rVV10": 2.65, "PBE0-D3(BJ)": 4.08}}, "atoms_about_M_at_the_top_Å": "Si(M) 0.00 0.00 0.00; N -0.31 -0.35 -1.71; N -1.32 -0.99 0.71; N -0.38 1.78 0.23; O(Y) 1.82 0.01 -0.52; Si(X) 1.29 -0.34 1.93; H(H) 2.26 -0.78 0.36; H 2.14 -0.21 -1.42; Si 1.02 2.41 1.10; Si -2.76 -0.17 0.78; Si -0.51 -2.03 -2.06; Si 0.25 0.90 -2.80; N 1.82 1.28 2.28; H 3.43 1.31 -0.68; N 1.07 -1.20 3.41; Si 3.12 -2.09 1.31; H 3.84 -0.91 -1.94; N 3.73 -2.85 -0.14; Si 0.61 -0.23 4.78; N 4.30 -1.17 2.25; Si 4.69 -1.62 -0.95", "rates": {"25 °C": {"log10_prefactor_per_s": 15.5, "log10_rate_once_there_per_s": -1.1, "log10_rate_at_1_bar_per_s": -21.8, "its_range_over_the_methods": [-25.7, -21.8], "free_energy_of_reaction_eV": 0.7}, "400 °C": {"log10_prefactor_per_s": 14.0, "log10_rate_once_there_per_s": 6.6, "log10_rate_at_1_bar_per_s": -7.0, "its_range_over_the_methods": [-8.8, -7.0], "free_energy_of_reaction_eV": 1.34}, "900 °C": {"log10_prefactor_per_s": 13.6, "log10_rate_once_there_per_s": 9.3, "log10_rate_at_1_bar_per_s": -1.8, "its_range_over_the_methods": [-2.8, -1.8], "free_energy_of_reaction_eV": 2.15}}}}, {"cell": 3, "atoms_M_and_X": [41, 14], "chosen_for": "a low top", "outcome": "The path has one saddle.", "over_the_free_gas_and_the_bare_film_eV": {"before the top": {"r²SCAN+rVV10": -0.73, "r²SCAN": -0.52, "rev-vdW-DF2": -0.67, "PBE0-D3(BJ)": -0.7}, "top": {"r²SCAN+rVV10": 0.13, "r²SCAN": 0.33, "rev-vdW-DF2": 0.29, "PBE0-D3(BJ)": 0.13}, "products": {"r²SCAN+rVV10": -1.18, "r²SCAN": -1.01, "rev-vdW-DF2": -0.87, "PBE0-D3(BJ)": -1.22}}, "barrier_eV": {"r²SCAN+rVV10": 0.85, "r²SCAN": 0.85, "rev-vdW-DF2": 0.96, "PBE0-D3(BJ)": 0.82}, "r²SCAN+rVV10": {"zero-point_energies_to_add_eV": {"before the top": 0.08, "top": -0.01, "products": 0.06}, "top's_imaginary_wavenumber_with_the_rest_of_the_film_held_per_cm": 637, "bare_film": {"M's_neighbours_Å": "N 1.74, N 1.78, Si 2.28, Si 2.60", "X's_neighbours_Å": "N 1.83, Si 2.27, Si 2.56, Si 2.60", "angles_at_X_from_M_degrees": [109, 112, 126], "distances_Å": {"M–X": 2.6}, "Bader_charges": {"M": 1.58, "X": 0.91}, "gap_at_Γ_eV": {"r²SCAN+rVV10": 2.65, "PBE0-D3(BJ)": 4.08}}, "before the top": {"distances_Å": {"M–X": 2.6, "M–Y": 3.81, "Y–H": 0.97, "X–H": 3.74}, "Bader_charges": {"M": 1.66, "X": 0.94, "Y": -1.28, "H": 0.6}, "Y's_neighbours_Å": "H 0.97, H 0.98", "gap_at_Γ_eV": {"r²SCAN+rVV10": 2.66, "PBE0-D3(BJ)": 4.09}}, "top": {"distances_Å": {"M–X": 3.08, "M–Y": 1.83, "Y–H": 1.11, "X–H": 1.88}, "Bader_charges": {"M": 2.1, "X": 0.97, "Y": -1.37, "H": 0.4}, "gap_at_Γ_eV": {"r²SCAN+rVV10": 2.25, "PBE0-D3(BJ)": 3.65}}, "products": {"distances_Å": {"M–X": 3.3, "M–Y": 1.68, "Y–H": 2.17, "X–H": 1.48}, "Bader_charges": {"M": 2.42, "X": 1.58, "Y": -1.44, "H": -0.67}, "Y's_neighbours_Å": "H 0.97, Si 1.68", "gap_at_Γ_eV": {"r²SCAN+rVV10": 2.78, "PBE0-D3(BJ)": 4.23}}, "atoms_about_M_at_the_top_Å": "Si(M) 0.00 0.00 0.00; N -1.57 0.63 0.26; N 0.78 0.66 -1.42; O(Y) -0.67 -1.57 -0.66; H(H) 0.20 -2.10 -0.21; H -2.12 0.59 -0.61; Si 1.22 1.31 1.50; H -1.46 -1.88 -0.15; Si 2.11 1.78 -1.05; Si -0.20 0.80 -2.85; H -1.45 0.05 -2.64; Si(X) 1.94 -2.34 0.47; N -2.53 -2.56 1.41; N 2.87 -2.20 2.01; Si 3.66 -2.07 -0.95; N 0.54 -3.64 2.44; H 0.23 -4.24 -1.32; Si 1.45 -4.57 -0.52; Si 1.98 -3.02 3.27", "rates": {"25 °C": {"log10_prefactor_per_s": 13.5, "log10_rate_once_there_per_s": -0.9, "log10_rate_at_1_bar_per_s": -0.9, "its_range_over_the_methods": [-2.8, -0.4], "free_energy_of_reaction_eV": -0.67}, "400 °C": {"log10_prefactor_per_s": 12.4, "log10_rate_once_there_per_s": 6.0, "log10_rate_at_1_bar_per_s": 3.9, "its_range_over_the_methods": [2.4, 3.9], "free_energy_of_reaction_eV": -0.03}, "900 °C": {"log10_prefactor_per_s": 12.0, "log10_rate_once_there_per_s": 8.3, "log10_rate_at_1_bar_per_s": 4.3, "its_range_over_the_methods": [3.5, 4.3], "free_energy_of_reaction_eV": 0.78}}}}, {"cell": 3, "atoms_M_and_X": [48, 28], "chosen_for": "being typical", "outcome": "The path has one saddle. The barrier counts from another minimum of the molecule's, which lies 0.38 eV under the path's start. M and X stay bonded in the products.", "over_the_free_gas_and_the_bare_film_eV": {"before the top": {"r²SCAN+rVV10": -0.73, "r²SCAN": -0.52, "rev-vdW-DF2": -0.68, "PBE0-D3(BJ)": -0.7}, "top": {"r²SCAN+rVV10": 1.47, "r²SCAN": 1.7, "rev-vdW-DF2": 1.56, "PBE0-D3(BJ)": 1.52}, "products": {"r²SCAN+rVV10": -0.46, "r²SCAN": -0.26, "rev-vdW-DF2": -0.15, "PBE0-D3(BJ)": -0.49}}, "barrier_eV": {"r²SCAN+rVV10": 2.2, "r²SCAN": 2.22, "rev-vdW-DF2": 2.24, "PBE0-D3(BJ)": 2.22}, "r²SCAN+rVV10": {"zero-point_energies_to_add_eV": {"before the top": 0.08, "top": -0.03, "products": 0.08}, "top's_imaginary_wavenumber_with_the_rest_of_the_film_held_per_cm": 1303, "bare_film": {"M's_neighbours_Å": "N 1.73, N 1.83, N 1.83, Si 2.50", "X's_neighbours_Å": "N 1.79, N 1.80, N 1.84, Si 2.50", "angles_at_X_from_M_degrees": [81, 109, 133], "distances_Å": {"M–X": 2.5}, "Bader_charges": {"M": 2.14, "X": 2.38}, "gap_at_Γ_eV": {"r²SCAN+rVV10": 2.65, "PBE0-D3(BJ)": 4.08}}, "before the top": {"distances_Å": {"M–X": 2.5, "M–Y": 3.97, "Y–H": 0.98, "X–H": 2.85}, "Bader_charges": {"M": 2.16, "X": 2.36, "Y": -1.28, "H": 0.63}, "Y's_neighbours_Å": "H 0.97, H 0.98", "gap_at_Γ_eV": {"r²SCAN+rVV10": 2.66, "PBE0-D3(BJ)": 4.09}}, "top": {"distances_Å": {"M–X": 2.7, "M–Y": 1.88, "Y–H": 1.21, "X–H": 1.82}, "Bader_charges": {"M": 2.74, "X": 2.33, "Y": -1.37, "H": 0.11}, "gap_at_Γ_eV": {"r²SCAN+rVV10": 2.77, "PBE0-D3(BJ)": 4.2}}, "products": {"distances_Å": {"M–X": 2.93, "M–Y": 1.7, "Y–H": 2.14, "X–H": 1.52}, "Bader_charges": {"M": 3.06, "X": 2.97, "Y": -1.49, "H": -0.72}, "Y's_neighbours_Å": "H 0.98, Si 1.70", "gap_at_Γ_eV": {"r²SCAN+rVV10": 2.69, "PBE0-D3(BJ)": 4.13}}, "atoms_about_M_at_the_top_Å": "Si(M) 0.00 0.00 0.00; N -1.67 -0.12 -0.39; N 0.66 0.27 -1.65; H(H) 1.29 -1.22 0.41; O(Y) 0.46 -1.80 -0.26; N -0.33 1.60 0.96; H 0.68 -2.20 -1.16; Si(X) 1.29 -0.89 2.20; N -0.42 -1.41 2.42; Si -2.13 1.29 -1.37; Si 1.11 2.53 0.76; Si 0.77 1.93 -2.00; Si -2.40 -1.66 -0.06; Si 0.12 -0.84 -2.92; H 3.11 0.49 0.30; Si -1.04 -2.87 1.53; N 1.83 0.44 3.24; Si 2.62 1.66 2.18; N 1.04 -2.39 -2.82; H 0.58 -4.01 0.20; H 2.05 -2.27 -2.69; N 2.44 -2.31 2.33; N 0.31 -3.93 1.17; Si 1.56 -3.84 2.29; Si 2.51 -0.30 4.66", "rates": {"25 °C": {"log10_prefactor_per_s": 13.6, "log10_rate_once_there_per_s": -23.5, "log10_rate_at_1_bar_per_s": -23.5, "its_range_over_the_methods": [-24.2, -23.5], "free_energy_of_reaction_eV": 0.09}, "400 °C": {"log10_prefactor_per_s": 12.3, "log10_rate_once_there_per_s": -4.1, "log10_rate_at_1_bar_per_s": -6.2, "its_range_over_the_methods": [-7.9, -6.2], "free_energy_of_reaction_eV": 0.76}, "900 °C": {"log10_prefactor_per_s": 11.9, "log10_rate_once_there_per_s": 2.4, "log10_rate_at_1_bar_per_s": -1.5, "its_range_over_the_methods": [-2.5, -1.5], "free_energy_of_reaction_eV": 1.63}}}}], "run_times": ["r²SCAN+rVV10 relaxation of the film alone, in VASP, 3 runs (124 atoms): 217 to 286 s each on 16 vCPUs (AMD EPYC, Intel Xeon).", "a search for the reaction's paths with the learned potential PET-MAD and D3(BJ), 3 runs (127 atoms): 10,601 to 13,646 s each on 8 vCPUs (AMD EPYC).", "r²SCAN+rVV10 search for the saddle and its two sides, in VASP, with the learned potential PET-MAD choosing the steps, 6 runs (127 atoms): 1,557 to 2,741 s each on 16 vCPUs (AMD EPYC, Intel Xeon).", "r²SCAN+rVV10 relaxation of the products, in VASP, with the learned potential PET-MAD choosing the steps, 6 runs (127 atoms): 202 to 365 s each on 16 vCPUs (AMD EPYC, Intel Xeon).", "r²SCAN+rVV10 relaxation of the film once the gas is taken out, in VASP, with the learned potential PET-MAD choosing the steps, 6 runs (124 atoms): 189 to 596 s each on 16 vCPUs (AMD EPYC, Intel Xeon).", "a search for the molecule's other poses with the learned potential PET-MAD and D3(BJ), 6 runs (127 atoms): 92 to 155 s each on 4 vCPUs (AMD EPYC, Intel Xeon).", "single points in r²SCAN+rVV10, then rev-vdW-DF2, then r²SCAN, then PBE0-D3(BJ), in VASP, 22 runs (3 to 127 atoms): 158 to 1,747 s each on 16 vCPUs (AMD EPYC, Intel Xeon).", "r²SCAN+rVV10 vibrations of the reacting atoms, by finite differences, in VASP, 24 runs (124 to 127 atoms): 592 to 2,891 s each on 16 vCPUs (AMD EPYC, Intel Xeon).", "r²SCAN+rVV10 single points with no spin, opposed spins and as a triplet, in VASP, 12 runs (127 atoms): 403 to 807 s each on 16 vCPUs (AMD EPYC, Intel Xeon).", "r²SCAN+rVV10 relaxation of the intact molecule, in VASP, with the learned potential PET-MAD choosing the steps (127 atoms): 685 s on 16 vCPUs (AMD EPYC).", "r²SCAN+rVV10 relaxation and vibrations of the free gas, in VASP (3 atoms): 507 s on 16 vCPUs (Intel Xeon)."]}